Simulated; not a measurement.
{"formula": "SrGa2P2", "space_group": "P2_1/c", "property": "relaxed structure and formation energy", "method": {"name": "r²SCAN", "program": "dft", "known_error": "On compounds other than oxides and halides in our tests, it missed measured formation enthalpies by 0.06 eV per atom and volumes by 1.6% on average. Its competing phases and elements may have used any of our builds. Put on one zero, their energies agreed within 0.13 meV per atom in nine of ten, but about one magnetic run in fifty ended in another state."}, "notes": ["A learned potential took the relaxation's first steps, and DFT finished it. No distortion of lower symmetry was looked for, except any that an order of spins or orbitals brings, so the crystal may be unstable against one.", "The hull is built from a list of measured and predicted phases of these elements, in the same method. Most of those were relaxed by a learned potential and then loosely by DFT, which in a few left the potential's cell as it was.", "A label such as Ga1 counts that element's sites, in the structure's order.", "The gap in r²SCAN is typically 20 to 30% too narrow, by our tests."], "values": {"formation_energy_eV_per_atom": -0.768, "energy_above_hull_meV_per_atom": 35, "cohesive_energy_eV_per_atom": 3.62, "band_gap_eV": 1.47, "gap_is_direct": false, "least_direct_gap_eV": 1.66, "density_g_per_cm3": 4.26, "volume_Å3_per_atom": 22.53, "magnetic_order": "none", "dimensions_of_bonding": 3, "is_polar": false, "nearest_neighbours_Å": {"Ga–P": 2.4, "Sr–P": 3.06}, "neighbours": {"Sr": "6 P at 3.06 to 3.25 Å [SrP₆ octahedron, angles 77 to 118°]", "Ga1": "3 P (1 at 2.41 and 2 at 2.43 Å) and 1 Ga at 2.45 Å [GaP₃, with angles of 97, 103 and 113°]", "Ga2": "3 P (1 at 2.40, 1 at 2.43 and 1 at 2.48 Å) and 1 Ga at 2.45 Å [GaP₃, with angles of 101, 108 and 114°]", "P1": "3 Ga (1 at 2.40 and 2 at 2.43 Å) and 3 Sr (1 at 3.06, 1 at 3.17 and 1 at 3.25 Å)", "P2": "3 Ga (1 at 2.41, 1 at 2.43 and 1 at 2.48 Å) and 3 Sr (1 at 3.10, 1 at 3.16 and 1 at 3.20 Å)"}, "shortest_distances_of_other_pairs_Å": {"Sr–Ga": 3.48}, "lowest_mixture_of_other_formulas": [{"formula": "Sr3Ga2P4", "space_group": "C2/c", "share_of_atoms": 0.514, "formation_energy_eV_per_atom": -1.054, "structure_is_from": "the Materials Project"}, {"formula": "GaP", "space_group": "F-43m", "share_of_atoms": 0.343, "formation_energy_eV_per_atom": -0.526, "structure_is_from": "the Materials Project"}, {"formula": "SrGa4", "space_group": "I4/mmm", "share_of_atoms": 0.143, "formation_energy_eV_per_atom": -0.479, "structure_is_from": "the Materials Project"}], "energy_above_that_mixture_meV_per_atom": 22}, "structure": {"cell": {"a": 7.178, "b": 9.555, "c": 7.274, "beta": 115.42}, "sites": [["Sr", "4e", 0.0742, 0.1086, 0.2752], ["Ga", "4e", 0.4341, 0.0129, 0.7612], ["Ga", "4e", 0.4412, 0.7123, 0.8675], ["P", "4e", 0.2302, 0.6759, 0.0443], ["P", "4e", 0.2834, 0.111, 0.9716]], "relaxed_in": "r²SCAN", "before_relaxation": {"source": "a guess, made by putting other elements into another crystal's structure, and relaxing or resizing it with learned potentials", "space_group": "P2_1/c", "cell": {"a": 7.177, "b": 9.538, "c": 7.252, "beta": 115.11}, "sites": [["Sr", "4e", 0.069, 0.1085, 0.2719], ["Ga", "4e", 0.4342, 0.0133, 0.763], ["Ga", "4e", 0.4414, 0.712, 0.866], ["P", "4e", 0.2316, 0.6749, 0.0428], ["P", "4e", 0.2833, 0.1134, 0.9737]]}}, "notes_on_the_results": {"notes": ["Through its 6 P, Sr shares edges with 6 Sr and 2 Ga, and corners with 14 Ga. Through its 3 P, Ga1 shares edges with 1 Sr and 2 Ga, and corners with 7 Sr and 2 Ga (Ga–P–Ga 95 to 96°). Through its 3 P, Ga2 shares edges with 1 Sr and 1 Ga, and corners with 7 Sr and 4 Ga (Ga–P–Ga 95 to 100°).", "The formation energy is relative to fcc Sr (ferromagnetic in r²SCAN, unlike the real metal; the moments lower that metal by about 8 meV per Sr atom), α-Ga and black P (measured enthalpies usually start from red P or else from white P, which lies higher).", "The crystal lies 35 meV per atom above another structure of this formula, one built by analogy with a form of SrGa₂As₂, in space group P2/m. That structure has a formation energy of −0.803 eV per atom and 22.4 Å³ per atom, and is listed with 20 atoms in its primitive cell. On its own mesh of k-points, that structure's gap is 0.9 eV in r²SCAN (a full calculation, which looks between those k-points, may find it up to 1 eV narrower, or closed).", "The relaxed crystal is itself among the listed phases, one built by analogy with a form of BaGa₂P₂.", "No moments survive from a start with parallel spins.", "The band gap is indirect, from a point near k = (0.18, 0.21, −0.23) to a point near k = (0.28, 0, −0.04). At their nearest, the two edges' k-points lie 0.28 Å⁻¹ apart. The least direct gap lies at a point near k = (0.21, 0.3, −0.14). Here k is in the reciprocal axes of the conventional cell."]}, "run_times": {"relaxation_and_ground_state": ["The learned potential PET-MAD, first guess at the structure, which DFT may not use (20 atoms): 10 s on 4 vCPUs (Intel Xeon).", "r²SCAN single point (20 atoms, 24 k-points, spin-polarised): 30 s on 4 vCPUs (Intel Xeon).", "r²SCAN single point (20 atoms, 90 k-points): 14 s on 16 vCPUs (Intel Xeon).", "r²SCAN relaxation (20 atoms, 24 k-points, 6 steps): 14 s on 16 vCPUs (Intel Xeon).", "r²SCAN single point with band energies, 3 runs (20 atoms, 24 k-points): from 21 s (bands at 67 k-points) to 23 s (bands at 71 k-points) on 16 vCPUs (Intel Xeon), summing to 67 s.", "Together these used 28 vCPU-minutes."]}}